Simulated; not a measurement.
{"formula": "CuH", "space_group": "P6_3mc", "property": "the elastic constants, and the bulk, shear and Young's moduli", "method": {"name": "small strains, starting from the crystal as relaxed in revPBE+D3", "program": "our DFT code", "run_in": "revPBE+D3", "as_run": ["Our DFT code strained the relaxed crystal, in revPBE+D3."], "in_general": "The cell is strained slightly along each independent direction, its atoms are relaxed, and the elastic constants are read from the stresses, in the ground state's own method and magnetic order. The moduli are Hill's means for a dense polycrystal at 0 K. They say how a perfect crystal gives at first, and nothing of when it yields or breaks. Our DFT code, VASP or ABINIT gives the forces and stresses, and our own scripts fit the constants to them. Outside our DFT code they also relax the atoms, and they correct VASP's stress for its cutoff."}, "notes": ["Our DFT code strained the relaxed crystal, in revPBE+D3."], "values": {"bulk_modulus_in_GPa": 134, "shear_modulus_in_GPa": 38, "Young's_modulus_in_GPa": 104}, "structure": {"cell": {"a": 2.777, "c": 4.455}, "sites": [["Cu", "2b", "1/3", "2/3", 0], ["H", "2b", "1/3", "2/3", 0.3803]], "relaxed_in": "revPBE+D3", "starting_structure": "a measured one from the Crystallography Open Database"}, "notes_on_the_results": {"notes": ["Elastic constants in GPa (atoms relaxed under strains of about 1%, x along a and y in the plane of a and b): C₁₁ = 185, C₁₂ = 111, C₁₃ = 107, C₃₃ = 186, C₄₄ = 38.6.", "A polycrystal, by Hill's mean: bulk modulus 134 GPa, shear modulus 38.1 GPa, Young's modulus 104 GPa, Poisson's ratio 0.37."]}, "run_times": {"this_calculation": ["Our DFT code, revPBE+D3 relaxation in a fixed cell for the elastic constants, 4 runs (4 atoms, 2,025 k-points, 3 steps): 4 to 9 s each on 4 vCPUs (AMD EPYC), summing to 26 s."]}}